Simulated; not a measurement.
{"formula": "Y6InGa2", "space_group": "Immm", "property": "relaxed structure and formation energy", "method": {"name": "r²SCAN", "program": "dft", "known_error": "On alloys and other crystals with few anions or none in our tests, it missed measured formation enthalpies by 0.05 eV per atom and volumes by 1.5% on average. Its competing phases and elements may have used any of our builds. Put on one zero, their energies agreed within 0.13 meV per atom in nine of ten, but about one magnetic run in fifty ended in another state."}, "notes": ["A learned potential took the relaxation's first steps, and DFT finished it. No distortion of lower symmetry was looked for, except any that an order of spins or orbitals brings, so the crystal may be unstable against one.", "The hull is built from a list of measured and predicted phases of these elements, in the same method. Most of those were relaxed by a learned potential and then loosely by DFT, which in a few left the potential's cell as it was.", "In our tests the cohesive energies of 22 transition metals missed by 0.4 eV per atom on average, and a compound carries its elements' errors in proportion.", "The states at the Fermi level are averaged over about 0.1 eV.", "A label such as Y1 counts that element's sites, in the structure's order.", "The formation energy is relative to hcp Y (ferromagnetic in r²SCAN, unlike the real metal; the moments lower that metal by about 40 meV per Y atom), tetragonal In and α-Ga.", "Our list of phases has no other structure of this formula, so none was compared."], "structure": {"cell": {"a": 9.678, "b": 9.722, "c": 10.621}, "sites": [["Y", "8l", 0, 0.1999, 0.239], ["Y", "8m", 0.3008, 0, 0.3205], ["Y", "8n", 0.278, 0.1816, 0], ["In", "2a", 0, 0, 0], ["In", "2c", 0.5, 0.5, 0], ["Ga", "4g", 0, 0.351, 0], ["Ga", "4j", 0.5, 0, 0.1193]], "relaxed_in": "r²SCAN", "before_relaxation": {"source": "a calculated one from the Alexandria database", "space_group": "Immm", "cell": {"a": 9.688, "b": 9.706, "c": 10.638}, "sites": [["Y", "8l", 0, 0.2008, 0.24], ["Y", "8m", 0.2985, 0, 0.3206], ["Y", "8n", 0.2781, 0.1833, 0], ["In", "2a", 0, 0, 0], ["In", "2c", 0.5, 0.5, 0], ["Ga", "4g", 0, 0.3513, 0], ["Ga", "4j", 0.5, 0, 0.1202]]}}, "values": {"formation_energy_eV_per_atom": -0.542, "energy_above_hull_meV_per_atom": 3, "cohesive_energy_eV_per_atom": 4.19, "band_gap_eV": 0.0, "states_at_fermi_level_per_eV_per_atom": 0.5, "unenhanced_sommerfeld_coefficient_mJ_per_K2_per_mol_of_atoms": 1.19, "density_g_per_cm3": 5.24, "volume_Å3_per_atom": 27.76, "magnetic_order": "none", "dimensions_of_bonding": 3, "is_polar": false, "nearest_neighbours_Å": {"Ga–Ga": 2.53, "Y–Ga": 2.88, "Y–In": 3.2}, "neighbours": {"Y1": "2 Ga at 2.93 and 3.28 Å, 2 In at 3.20 and 3.39 Å and 8 Y at 3.55 to 3.70 Å", "Y2": "3 Ga (1 at 2.88 and 2 at 3.07 Å), 1 In at 3.48 Å and 10 Y at 3.55 to 3.86 Å", "Y3": "3 Ga (2 at 3.06 and 1 at 3.15 Å), 2 In at 3.22 and 3.77 Å and 9 Y at 3.53 to 3.84 Å", "In1": "8 Y (4 at 3.20 and 4 at 3.22 Å) and 2 Ga at 3.41 Å", "In2": "12 Y (4 at 3.39, 4 at 3.48 and 4 at 3.77 Å) [icosahedron]", "Ga1": "1 Ga at 2.90 Å, 8 Y (2 at 2.93, 4 at 3.07 and 2 at 3.15 Å) and 1 In at 3.41 Å", "Ga2": "1 Ga at 2.53 Å and 8 Y (2 at 2.88, 4 at 3.06 and 2 at 3.28 Å)"}, "lowest_mixture_of_other_formulas": [{"formula": "Y5InGa2", "space_group": "I4/mcm", "share_of_atoms": 0.889, "formation_energy_eV_per_atom": -0.613, "structure_is_from": "Alexandria"}, {"formula": "Y", "share_of_atoms": 0.111}], "energy_above_that_mixture_meV_per_atom": 3}, "notes_on_the_results": {"notes": ["The relaxed crystal is itself among the listed phases, one from Alexandria.", "No lower state came from starting with parallel or opposed spins. The first, coarse run had moments, which died in the relaxation."]}, "run_times": {"relaxation_and_ground_state": ["The learned potential PET-MAD, first guess at the structure, which DFT may not use (18 atoms): 12 s on 4 vCPUs (AMD EPYC).", "r²SCAN single point, 2 runs (18 atoms): 19 s (96 k-points, light settings) and 58 s (3×3×3 k-mesh, spin-polarised) on 4 vCPUs (AMD EPYC).", "r²SCAN single point, 10 runs (18 atoms): from 14 s (192 k-points) to 50 s (96 k-points, spin-polarised, light settings) on 16 vCPUs (AMD EPYC), summing to 5.0 min.", "r²SCAN relaxation, 2 runs (18 atoms, 96 k-points, spin-polarised, 5 steps): 46 to 54 s each on 16 vCPUs (AMD EPYC).", "r²SCAN single point with band energies (18 atoms, 96 k-points, bands at 107 k-points): 24 s on 16 vCPUs (AMD EPYC).", "Together these used 2.0 vCPU-hours."]}}